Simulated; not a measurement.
{"formula": "Ra3Tc2O8", "space_group": "R-3m", "property": "refractive index and optical absorption", "method": {"name": "r²SCAN by independent particles, moved to HSE06's gap, without excitons, local fields, phonons or spin–orbit coupling", "program": "dft", "known_error": "We have no test on magnets, and in our tests on 54 other crystals with direct gaps over 1.2 eV, it missed the refractive index measured below the gap by 3% on average."}, "notes": ["In a magnet one shift for all transitions is crude, and those within an ion's own shell, which colour many such crystals, are missing.", "Spin–orbit coupling, which is left out, may change the gap and this spectrum.", "The onsets share the error of HSE06's gap. In our one test on a magnet of a 4d or 5d metal HSE06's gap was about 2 eV wider than the measured one, and in 44 magnetic insulators of 3d metals it missed by 0.7 eV on average.", "The remaining notes are on the crystal's structure and ground state.", "Nearly all the compounds of Ra from which the hull is built are copies of like elements' compounds, so a missing competing phase is likelier than usual.", "r²SCAN can choose the wrong magnetic order, or give one to a crystal that really has none."], "caution": "Some of these results are doubtful; see the notes after them.", "structure": {"cell": {"a": 6.034, "c": 22.141}, "sites": [["Ra", "3a", 0, 0, 0], ["Ra", "6c", 0, 0, 0.2034], ["Tc", "6c", 0, 0, 0.4058], ["O", "6c", 0, 0, 0.324], ["O", "18h", 0.169, 0.831, 0.1015]], "relaxed_in": "r²SCAN", "starting_structure": "a guess, made by putting other elements into another crystal's structure, with its cell estimated from like compounds, by learned potentials and a fit to DFT's volumes"}, "values": {"refractive_index_at_long_wavelengths": 2.02, "electronic_permittivity": 4.09, "refractive_index_at_589_nm": 2.1, "refractive_index_at_589_nm_by_polarisation": {"across c": 2.09, "along c": 2.12}, "birefringence_at_long_wavelengths": 0.03, "birefringence_at_589_nm": 0.032, "abbe_number": 12, "onset_of_direct_absorption_at_1_per_μm_eV": 2.86, "onset_above_band_gap_eV": 0.12, "onset_of_direct_absorption_at_10_per_μm_eV": 3.05, "direct_absorption_at_589_nm_per_μm": 0, "efficiency_of_an_ideal_solar_cell_0.5_μm_thick_by_direct_absorption_percent": 6.0}, "ground_state": {"method": "r²SCAN", "program": "dft", "energy_above_hull_meV_per_atom": 23, "magnetic_order": "antiferromagnetic"}, "notes_on_the_results": {"notes": ["Every transition is moved up by 1.25 eV, which makes the least direct gap 2.82 eV, as in HSE06. The band gap in HSE06 is 2.74 eV, and without phonons nothing is absorbed between the two.", "The transition across r²SCAN's least direct gap is forbidden or nearly so: its Kane energy 2|p|²/m is under 0.01 eV. No transition at that point up to 3.0 eV higher has a mean Kane energy of 1 eV.", "Some polarisation reaches 1 per μm at 2.86 eV, and at 2.94 eV all of them do, a spread of 0.09 eV. By axis, it is first reached at 2.86 eV across c and 2.88 eV along c.", "Up to 10 eV, the mean ε₂, smoothed by 0.1 eV, has peaks of 1.6 at 3.1 eV, 4.8 at 6.2 eV and 6.1 at 7.2 eV.", "Sunlight (AM1.5G) offers 3.6 mA/cm² above the band gap of 2.74 eV, of which a film 500 nm thick on a mirror, with no reflection at its front, absorbs 2.7 by direct transitions. With only the radiative loss of a perfect absorber with that gap, a film's efficiency would be 6.0%.", "The order of its spins splits polarisations that the given structure makes alike, so the spread of the onsets is unsure, and the birefringence may owe something to that order.", "The remaining notes are on the crystal's structure and ground state.", "Without a U, the gap in r²SCAN of a compound with moments on an open d shell can be several times too narrow."]}, "run_times": {"this_property": ["HSE06 single point with band energies (26 atoms, 12 k-points, bands at 3 k-points, spin-polarised): 45 s on 32 vCPUs (Intel Xeon).", "r²SCAN single point with independent-particle optics, 2 runs (26 atoms, 100 k-points, spin-polarised): 74 s (1 k-point for the optics, 90 empty bands) and 52 min (142 empty bands, k·p interpolation between the k-points) on 16 vCPUs (Intel Xeon).", "Together these used 15 vCPU-hours."]}}